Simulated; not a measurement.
{"formula": "SrCaTeSe", "space_group": "R3m", "property": "doping limits", "method": {"name": "r²SCAN+rVV10 supercells of the charged native defects, at one k-point, corrected for their size, and set against HSE06's band edges", "program": "VASP 6.6.1, with our DFT code for the band edges and the permittivity, and pydefect 0.10.1 for the correction", "known_error": "Where two crystals' limits differed by 0.75 eV or more, the one with the lower value had reached the higher measured carrier density in 26 of 26 p-type pairs, mostly against three oxides, and 36 of 47 n-type ones, and in wide gaps the limits can be too hopeful by 0.7 eV or more."}, "notes": ["The limits are from vacancies of Sr, Ca, Te and Se; interstitial Sr, Ca, Te and Se; the antisites Se on Sr, Se on Ca, Te on Sr, Te on Ca, Sr on Se, Sr on Te, Ca on Se and Ca on Te. Net charges are in brackets, with any spin. With its electrons paired, each is taken at its usual charges, or, if it has none, at growing charges of both signs, up to one that is too great for it, and beyond 4 only as far as its ions' full charges lead. Unpaired electrons are tried where one of those states has a level for them. A listed state needn't be the defect's stable one anywhere in the gap, and at a high charge may include carriers that the host traps beside it. The supercell has 48 atoms, and its images lie 11.8 Å apart. There, at one mean-value k-point, away from Γ, VASP relaxed 112 defect structures with PBEsol, and then, with r²SCAN+rVV10, each defect's best at each charge that it held. A relaxation stops, often at its first step in the second functional, once it is predicted to gain under 4 meV more in the first or 8 meV in the second, and that gain is counted. One that runs out of steps may have up to 50 meV left. The size correction (after Kumagai and Oba) uses a static permittivity of 10.8 to 10.9 by axis.", "A limit is the Fermi level at which the first of these native defects costs nothing, and says nothing of whether a dopant dissolves or is shallow.", "The remaining notes are on the crystal's structure and ground state.", "The gap in r²SCAN+rVV10 is typically 20 to 30% too narrow, by our tests.", "With spin–orbit coupling a gap in r²SCAN+rVV10 is usually too narrow, so it needn't be nearer the real one than the gap without."], "values": {"host_band_gap_eV": 2.41, "p_type_limit_above_valence_band_eV": -0.53, "n_type_limit_below_conduction_band_eV": -1.21, "growth_for_these_limits": "the best for each doping"}, "structure": {"cell": {"a": 4.442, "c": 21.86}, "sites": [["Sr", "3a", 0, 0, 0], ["Ca", "3a", 0, 0, 0.4895], ["Te", "3a", 0, 0, 0.2401], ["Se", "3a", 0, 0, 0.7486]], "relaxed_in": "r²SCAN+rVV10", "starting_structure": "a calculated one from the Alexandria database"}, "ground_state": {"method": "r²SCAN+rVV10", "program": "our DFT code", "energy_above_hull_meV_per_atom": 42, "magnetic_order": "none"}, "notes_on_the_results": {"notes": ["Aligned by the mean electrostatic potential, HSE06's valence-band top lies 0.25 eV below r²SCAN+rVV10's, and its conduction-band bottom 0.17 eV above r²SCAN+rVV10's, whose gap is 1.98 eV with the supercell's settings. These values leave out spin–orbit coupling, which narrows the ground state's gap by 0.24 eV. The chemical potentials are bounded by the crystal's competing phases, calculated in our DFT code with r²SCAN+rVV10 at 0 K. Any lower form of its own formula is ignored. These energies put the crystal 42 meV per atom above its competing phases of other formulas, so it is taken as level with them, which narrows the chemical potentials' range or fixes them.", "p-type limit: −0.53 eV, counted from the valence-band top into the gap, and so inside the band. Only with the Fermi level there would the Te vacancy (2+), Te on Sr (2+) and Te on Ca (2+) cost nothing. This is with chemical potentials, counted from the elements at 0 K, of −3.74 eV for Sr, −3.50 eV for Ca, −0.34 eV for Te and −1.17 eV for Se, in equilibrium with solid CaSe from the Materials Project and solid SrTe from the Materials Project.", "In that growth, with the Fermi level at the valence-band top, the formation energies, in the order in which the donors would pin it, are 1.06 eV for the Te vacancy (2+), 1.06 eV for Te on Sr (2+), 1.06 eV for Te on Ca (2+), 1.37 eV for the Se vacancy (2+), 4.80 eV for Sr on Te (4+), 4.85 eV for Ca on Te (4+), 2.60 eV for interstitial Ca (2+), 5.33 eV for Ca on Se (4+), 5.51 eV for Sr on Se (4+), 2.85 eV for Se on Ca (2+), 2.86 eV for Se on Sr (2+), 4.75 eV for Ca on Te (3+, spin 1/2), 4.94 eV for Ca on Se (3+, spin 1/2), 4.98 eV for Sr on Te (3+, spin 1/2), 1.73 eV for Te on Sr (+, spin 1/2), 1.81 eV for Te on Ca (+, spin 1/2), 5.42 eV for Sr on Se (3+, spin 1/2), 3.87 eV for interstitial Sr (2+), 2.19 eV for the Te vacancy (+, spin 1/2), 2.20 eV for the Se vacancy (+, spin 1/2), 5.68 eV for Ca on Se (2+), 5.75 eV for Ca on Te (2+), 3.07 eV for Se on Ca (+, spin 1/2), 3.08 eV for Se on Sr (+, spin 1/2), 6.28 eV for Sr on Te (2+), 6.40 eV for Sr on Se (2+), 7.26 eV for Ca on Se (+, spin 1/2), 7.64 eV for Ca on Te (+, spin 1/2) and 8.06 eV for Sr on Se (+, spin 1/2). Where a defect costs more at a greater charge, by these energies it never takes that charge with the Fermi level in the gap. Around the Te vacancy (2+), its 3 nearest Ca (at first 3.15 Å away) move about 0.25 Å outwards, and its 3 nearest Sr (at first 3.28 Å away) move about 0.2 Å outwards.", "n-type limit: −1.21 eV, counted from the conduction-band bottom into the gap, and so inside the band. Only with the Fermi level there would the Sr vacancy (2−) cost nothing. This is with chemical potentials, counted from the elements at 0 K, of −0.10 eV for Sr, 0.00 eV for Ca, −3.98 eV for Te and −4.67 eV for Se, in equilibrium with elemental Ca, solid CaSe from the Materials Project, solid SrTe from the Materials Project and solid SrSe from the Materials Project.", "In that growth, with the Fermi level at the conduction-band bottom, the formation energies, in the order in which the acceptors would pin it, are 2.43 eV for the Sr vacancy (2−), 2.49 eV for the Ca vacancy (2−), 8.27 eV for Te on Sr (4−), 8.39 eV for Se on Sr (4−), 8.75 eV for Se on Ca (4−), 4.41 eV for Ca on Se (2−), 8.94 eV for Te on Ca (4−), 7.87 eV for Te on Sr (3−, spin 1/2), 8.14 eV for Se on Sr (3−, spin 1/2), 8.19 eV for Te on Ca (3−, spin 1/2), 8.25 eV for Se on Ca (3−, spin 1/2), 5.68 eV for interstitial Se (2−), 7.09 eV for interstitial Te (2−), 7.52 eV for Te on Sr (2−), 7.70 eV for Te on Ca (2−), 7.79 eV for Se on Sr (2−), 7.99 eV for Se on Ca (2−), 4.56 eV for the Ca vacancy (−, spin 1/2), 6.09 eV for interstitial Se (−, spin 1/2), 6.49 eV for interstitial Te (−, spin 1/2), 8.73 eV for Te on Sr (−, spin 1/2), 8.85 eV for Te on Ca (−, spin 1/2), 9.21 eV for Se on Sr (−, spin 1/2) and 9.44 eV for Se on Ca (−, spin 1/2). Where a defect costs more at a greater charge, by these energies it never takes that charge with the Fermi level in the gap. Around the Sr vacancy (2−), its 3 nearest Se (at first 3.13 Å away) move about 0.1 Å outwards, and its 3 nearest Te (at first 3.28 Å away) move by under 0.05 Å on average.", "HSE06 often falls short in a gap this wide. DD-RSH-CAM, a hybrid whose exact exchange follows the crystal's screening in r²SCAN, puts the band edges 2.9 eV apart, by our DFT code and without spin–orbit coupling. With its edges in place of HSE06's, the same defects would give a p-type limit of −0.30 eV and an n-type limit of −0.94 eV. In our tests on four oxides and nitrides, published n-type limits lay within about 0.2 eV of DD-RSH-CAM's, and three p-type ones between the two hybrids'.", "Se on Sr (4+), Se on Sr (3+), Se on Ca (4+), Se on Ca (3+), Te on Sr (4+), Te on Sr (3+), Te on Ca (4+) and Te on Ca (3+) are left out, since each doesn't hold that charge here, and takes electrons from the valence band or from distant atoms. The Se vacancy (2−), the Se vacancy (−), the Te vacancy (2−), the Te vacancy (−), Sr on Se (2−), Sr on Se (−), Sr on Te (2−), Sr on Te (−), Ca on Se (4−), Ca on Se (−), Ca on Se (3−), Ca on Te (2−) and Ca on Te (−) are left out, since each doesn't hold that charge here, and gives electrons to the conduction band or to distant atoms. Whether a defect holds a charge was tested only in PBEsol or r²SCAN, so a state that is left out might be held with the Fermi level between r²SCAN's band edge and HSE06's. Both limits lie beyond r²SCAN's own band edges, so such a state could pin the Fermi level sooner. A hole or an electron in a wide orbital that is made of a band's own states is taken to move with that band's edge from r²SCAN to HSE06. The formation energies above include that change, which is 0.25 eV for the Ca vacancy (−, spin 1/2) and 0.70 eV for Ca on Se (2−). Far inside a band, a charge state that wasn't calculated can form first. So may one that the defect doesn't hold at the band's edge. Such a limit can therefore be too hopeful, by up to about 1 eV."]}, "run_times": {"this_property": ["Our DFT code, r²SCAN single point, 2 runs (4 atoms): 6 s (108 k-points) and 10 s (338 k-points) on 4 vCPUs (AMD EPYC).", "Our DFT code, r²SCAN single point with band energies, 2 runs (4 atoms, 108 k-points): 8 s (bands at 8 k-points) and 13 s (bands at 69 k-points) on 4 vCPUs (AMD EPYC).", "Our DFT code, HSE06 single point (4 atoms, 108 k-points): 14 s on 16 vCPUs (AMD EPYC).", "Our DFT code, r²SCAN single point with band energies (4 atoms, 196 k-points, bands at 4 k-points): 7 s on 4 vCPUs (AMD EPYC).", "Our DFT code, r²SCAN DFPT Γ-point phonons, permittivity and Born charges with their ground state (4 atoms, 108 k-points, further k-points of its own for the field's response): 47 s on 4 vCPUs (AMD EPYC).", "pydefect, finite-size charge corrections, 165 runs: 1 to 5 s each on 4 vCPUs, summing to 5.2 min.", "Our DFT code, r²SCAN DFPT permittivity and Born charges with their ground state (4 atoms, 108 k-points, further k-points of its own for the field's response): 37 s on 4 vCPUs (AMD EPYC).", "Our DFT code, RPA@r²SCAN dielectric matrix at one q-point with its ground state (4 atoms, 4 k-points, 1,118 empty bands, 150 eV screening cutoff): 5 s on 16 vCPUs (AMD EPYC).", "Our DFT code, DD-RSH-CAM single point (4 atoms, 108 k-points): 13 s on 16 vCPUs (AMD EPYC).", "Its runs, timed or not, include those on the perfect crystal, and any on an element, but not those behind its hull of competing phases."]}}